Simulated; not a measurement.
{"formula": "SrCuAlS3", "space_group": "P2_1/m", "property": "refractive index and optical absorption", "method": {"name": "r²SCAN by independent particles, moved to HSE06's gap, without excitons, local fields, phonons or spin–orbit coupling", "program": "dft", "known_error": "In our tests on 54 crystals with direct gaps over 1.2 eV, it missed the refractive index measured below the gap by 3% on average, while Abbe numbers were about a quarter too high, and absorption near the edge was often only half the measured."}, "notes": ["The onsets share the error of HSE06's gap. In our tests on 80 compounds of Cu or Ag, HSE06 missed the measured gap by 0.35 eV on average, and was usually too narrow.", "The remaining notes are on the crystal's structure and ground state.", "r²SCAN puts Cu's and Ag's filled d levels too high, so such a compound's gap is typically 0.6 to 1.1 eV too narrow, and can close."], "structure": {"cell": {"a": 7.713, "b": 3.749, "c": 8.392, "beta": 106.39}, "sites": [["Sr", "2e", 0.2043, 0.25, 0.2541], ["Cu", "2e", 0.0737, 0.25, 0.5855], ["Al", "2e", 0.6684, 0.25, 0.15], ["S", "2e", 0.1222, 0.25, 0.8682], ["S", "2e", 0.5486, 0.25, 0.8559], ["S", "2e", 0.7555, 0.25, 0.45]], "relaxed_in": "r²SCAN", "starting_structure": "a calculated one from the Open Quantum Materials Database"}, "values": {"refractive_index_at_long_wavelengths": 2.42, "electronic_permittivity": 5.87, "refractive_index_at_589_nm": 2.56, "refractive_index_at_589_nm_by_polarisation": {"at 34° from c": 2.48, "at 51° from a": 2.59, "along b": 2.6}, "birefringence_at_long_wavelengths": 0.075, "birefringence_at_589_nm": 0.117, "abbe_number": null, "onset_of_direct_absorption_at_1_per_μm_eV": 2.37, "onset_above_band_gap_eV": 0.17, "onset_of_direct_absorption_at_10_per_μm_eV": 3.78, "direct_absorption_at_589_nm_per_μm": 0, "efficiency_of_an_ideal_solar_cell_0.5_μm_thick_by_direct_absorption_percent": 11.4}, "ground_state": {"method": "r²SCAN", "program": "dft", "energy_above_hull_meV_per_atom": 103, "magnetic_order": "none"}, "notes_on_the_results": {"notes": ["Every transition is moved up by 0.70 eV, which makes the least direct gap 2.19 eV, as in HSE06. That is also its band gap.", "The transition across r²SCAN's least direct gap, at Γ, is forbidden or nearly so: its Kane energy 2|p|²/m is under 0.01 eV. The first transition at that point whose mean Kane energy is 1 eV or more lies 1.20 eV higher.", "Some polarisation reaches 1 per μm at 2.30 eV, and at 3.07 eV all of them do, a spread of 0.77 eV. The first polarisation lies along b and the last at 25° from c, 90° apart. In between, the strongest absorption falls back to 1.7 per μm, at 3.02 eV.", "Up to 9 eV, the mean ε₂, smoothed by 0.1 eV, has peaks of 0.33 at 2.5 eV and 11 at 7.0 eV.", "The mean index rises by 0.0637 from 656 to 486 nm, for an Abbe number of 24.5, which doesn't count, since the crystal absorbs at or near those wavelengths.", "Sunlight (AM1.5G) offers 10.8 mA/cm² above the band gap of 2.19 eV, of which a film 500 nm thick on a mirror, with no reflection at its front, absorbs 6.6. With only the radiative loss of a perfect absorber with that gap, a film's efficiency would be 11.4%."]}, "run_times": {"this_property": ["HSE06 single point with band energies (12 atoms, 72 k-points, bands at 3 k-points): 25 s on 16 vCPUs (AMD EPYC).", "r²SCAN single point with independent-particle optics (12 atoms, 72 k-points, 36-point k-mesh for the optics, 106 bands, k·p interpolation between the k-points): 60 s on 4 vCPUs (AMD EPYC).", "r²SCAN single point with independent-particle optics (12 atoms, 72 k-points, 1 k-point for the optics, 28 empty bands): 18 s on 4 vCPUs (AMD EPYC).", "Together these used 12 vCPU-minutes."]}}